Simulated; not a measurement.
{"molecule": "VO2Br", "what": "How bromodioxovanadium ionises, takes up an electron and breaks into ions, in the gas", "formula": "BrO2V", "about": "Each species is calculated as one molecule in vacuum, in its lowest form found. Molecules are chosen to fill series, and some have never been made.", "series": ["The ions of MO2Br, in the gas", "The ions of VO2X, in the gas", "The ions of VOₙBr, in the gas", "Ions by the loss of O from MO2Br, in the gas", "Ions by the loss of O from VO2X, in the gas", "Ions by the loss of Br from MO2Br, in the gas", "Ions by the loss of X from VO2X, in the gas", "Ions by the loss of Br from VOₙBr, in the gas"], "method": {"program": "PySCF 2.15.1, with density fitting. Our own code converges most of its orbitals, by direct minimisation, moves the atoms, and does some of its sums in a faster order.", "structures": "Relaxed in ωB97X-D3(BJ) and def2-TZVP (def2-SVP on C and H past 12 atoms), with core potentials beyond Kr, and with diffuse s and p functions for an anion. Differences of its forces gave the harmonic vibrations. Hirshfeld's charges and spins rest on spherical, spin-restricted Hartree–Fock atoms in their ground configurations, with fractional fillings.", "search": "A neutral's shapes, conformers and spins were searched with the learned potential OrbMol-v2, and then with DFT. Each ion was relaxed in its likely spins, first in def2-SVP, from the neutral's structure, from forms that the potential proposed and, with up to 8 atoms, from stretched and bent ones. It's the lowest form that any start reached, even if its bonds changed. Other isomers weren't searched for, and may lie lower.", "energies": "Differences of single points on those structures, with all electrons and scalar relativity (X2C), in x2c-TZVPPall with diffuse s, p and d functions (on H, x2c-TZVPall with a diffuse s). Each electronic state is the lowest found in ωB97X-D3(BJ), and the other methods start from it. Open shells are unrestricted, and so is a singlet where that was found to lower it. The main method is ωB97M-V, whose VV10 term is added after convergence, and B2GP-PLYP is a double hybrid. Each species has the spin that is lowest in ωB97M-V, unless all three other functionals put another lower. PBE0, and r²SCAN more so, tend to spread a hole or an extra electron too widely, which makes such ions too stable. An anion counts only if it holds its electron, in ωB97M-V and at its own structure, since the energy of one that doesn't depends on the basis.", "CCSD(T)": "On BHandHLYP's determinant of the same state, in x2c-QZVPPall with diffuse s to f functions (on H, x2c-TZVPPall with diffuse s and p). The empty orbitals are cut to the natural ones with fillings over about 10⁻⁴, and MP2 adds the rest. The valence is correlated, with the outer core of groups 1 to 12 and the filled d shell of groups 13 and 14. It isn't extrapolated to a complete basis.", "shared_terms": "Every method's value includes the same spin–orbit shift, from two-component X2C with Boettger's screening, in a split-valence basis, with 30% exact and 70% non-collinear Slater exchange, whose spin part is scaled where a transition metal's spin would otherwise change. In tests that scaling itself lowered a state by up to 0.14 eV (2% of an ionisation energy), and which states had it isn't recorded. The shift can also miss much of a degenerate level's lowering, which matters most in small radicals of heavy metals. Adiabatic values and thresholds are for 0 K, with the same unscaled zero-point energies. Vertical ones have none. An affinity is positive where the anion lies below the neutral."}, "checks_against_measurements": ["On 24 measured vertical ionisation energies of transition metals' compounds (d⁰ and d¹⁰ halides and oxides, metallocenes and two carbonyls), ωB97M-V is off by a mean of 0.22 eV (2.3%), which passes the limit of 5% that was set beforehand, as do its trends. It had no case like this one, so this counts as unchecked.", "On 23 measured adiabatic ionisation energies of transition metals' compounds (small oxides, carbonyls, Cp compounds and three monofluorides), ωB97M-V is off by a mean of 0.22 eV (2.9%), which passes the limit of 5% that was set beforehand, as do its trends. It had no case like this one, so this counts as unchecked.", "On 36 measured adiabatic electron affinities of transition metals' compounds (mostly oxides and carbonyls, with only two halides), ωB97M-V is off by a mean of 0.20 eV (9.8%), which passes the limit of 12% that was set beforehand, as do its trends. It had no case like this one, so this counts as unchecked.", "On 14 measured vertical detachment energies (two thirds of them of metal halides' closed-shell anions), ωB97M-V is off by a mean of 0.13 eV (2.7%), but that is too few to judge. It gave no value for 1 more. Its mean signed error is -2.0%, and its largest is 0.22 eV. Its differences between related molecules are 17% off, and 5 of the 5 that are clearly not zero have the right sign. The other methods' mean errors are PBE0-D3(BJ) 11.1% on 14, r²SCAN-D4 15.0% on 14, B2GP-PLYP-D3(BJ) 5.4% on 14, CCSD(T) 1.2% on 14.", "On 16 measured thresholds of dissociative ionisation (of halomethanes, three hydrides and three carbonyls), ωB97M-V is off by a mean of 0.25 eV (2.1%), which passes the limit of 3% that was set beforehand, as do its trends. It had no case like this one, so this counts as unchecked.", "Vertical affinities and the other thresholds have no check of their own."], "check_of_the_search": "120 of these molecules, of up to 25 atoms, were drawn at random and calculated again from other starts, with twice the search. Of 63 main-group ones, 59 kept their ionisation energies and adiabatic affinity within 0.05 eV (about 0.5% of an ionisation energy), and in 1 a value changed by over 0.2 eV or only one search found the ion. Of 57 with a transition metal, 54 kept their ionisation energies and adiabatic affinity within 0.05 eV (about 0.5% of an ionisation energy), and in none a value changed by over 0.2 eV or only one search found the ion.", "check_in_a_second_code": "Psi4 1.11 repeated ωB97M-V's single points for 56 small molecules drawn at random, from its own first guess and with no search for the electronic state. Of 99 adiabatic ionisation energies and affinities, 88 agree within 0.02 eV (about 0.2% of an ionisation energy, or 1% of an affinity), and 9 differ by over 0.1 eV. In 8 of those Psi4's total energies are the higher, as they would be if it stopped in a higher state. The median difference is 0.3 meV. ", "doubts": ["Some of these results are doubtful; see the notes after them."], "ionisation": {"vertical_ionisation_energy": {"eV": {"ωB97M-V": 11.15, "PBE0-D3(BJ)": 11.04, "r²SCAN-D4": 10.84, "B2GP-PLYP-D3(BJ)": 11.02, "CCSD(T)": 11.1}, "agreement": "They agree on its sign, and span 0.31 eV (3% of ωB97M-V's).", "of_which_eV": {"spin–orbit": -0.04}}, "adiabatic_ionisation_energy": {"eV": {"ωB97M-V": 10.67, "PBE0-D3(BJ)": 10.7, "r²SCAN-D4": 10.65, "B2GP-PLYP-D3(BJ)": 10.92, "CCSD(T)": 10.64}, "agreement": "They agree on its sign, and span 0.28 eV (3% of ωB97M-V's).", "of_which_eV": {"zero-point": -0.01, "spin–orbit": -0.1}}, "the_ion's_relaxation_from_the_neutral's_structure_in_ωB97M-V_eV": -0.41, "the_orbital_that_is_emptied_in_ωB97M-V": {"percent_on": {"Br 4p": 90, "O 2p": 9}, "rms_radius_Å": 1.5, "without_that_electron_it_is_a": "doublet"}}, "attachment": {"vertical_electron_affinity": {"eV": {"ωB97M-V": 2.86, "PBE0-D3(BJ)": 2.77, "r²SCAN-D4": 2.55, "B2GP-PLYP-D3(BJ)": 1.97, "CCSD(T)": 2.44}, "agreement": "They agree on its sign, and span 0.89 eV (31% of ωB97M-V's).", "of_which_eV": {"spin–orbit": 0.0}}, "adiabatic_electron_affinity": {"eV": {"ωB97M-V": 3.25, "PBE0-D3(BJ)": 3.13, "r²SCAN-D4": 2.91, "B2GP-PLYP-D3(BJ)": 2.43, "CCSD(T)": 2.89}, "agreement": "They agree on its sign, and span 0.82 eV (25% of ωB97M-V's).", "of_which_eV": {"zero-point": 0.03, "spin–orbit": 0.0}}, "anion's_vertical_detachment_energy": {"eV": {"ωB97M-V": 3.57, "PBE0-D3(BJ)": 3.44, "r²SCAN-D4": 3.11, "B2GP-PLYP-D3(BJ)": 2.41, "CCSD(T)": 2.98}, "agreement": "They agree on its sign, and span 1.16 eV (32% of ωB97M-V's).", "of_which_eV": {"spin–orbit": 0.0}}, "the_ion's_relaxation_from_the_neutral's_structure_in_ωB97M-V_eV": -0.36, "the_extra_electron's_orbital_in_the_relaxed_anion_in_ωB97M-V": {"percent_on": {"V 3d": 72, "V 4s": 13, "O 2p": 13}, "rms_radius_Å": 1.2, "without_that_electron_it_is_a": "singlet"}}, "breaking": {"a_threshold_is": "The least energy that an electron has to bring, for two parts at rest in their lowest forms. An ion can appear later than that, since no barrier or rate of breaking is calculated, and attachment happens only at the molecule's resonances, which aren't calculated either. A negative threshold means that the step gives out energy. To break a bond into neutrals or an ion pair, an electron usually has to excite the molecule first, which can take several eV more than the energy given. Only the breaks that are listed were calculated, and another, such as one within a ligand or the loss of H2 or HX, may need less.", "breaks": [{"parts": [{"species": "VOBr", "name": "bromooxovanadium", "spins": {"VOBr": "triplet", "VOBr⁺": "doublet", "VOBr⁻": "quartet"}, "in_ωB97M-V_eV": {"adiabatic ionisation energy": 8.84, "adiabatic electron affinity": 1.74}}, {"species": "O", "name": "oxygen atom", "spins": {"O": "triplet", "O⁺": "quartet", "O⁻": "doublet"}, "in_ωB97M-V_eV": {"adiabatic ionisation energy": 13.79, "adiabatic electron affinity": 1.47}}], "thresholds": [{"bond dissociation energy at 0 K": "VO2Br → VOBr + O", "eV": {"ωB97M-V": 4.91, "PBE0-D3(BJ)": 5.02, "r²SCAN-D4": 5.99, "B2GP-PLYP-D3(BJ)": 6.14, "CCSD(T)": 5.79}, "agreement": "They agree on its sign, and span 1.23 eV (25% of ωB97M-V's).", "of_which_eV": {"zero-point": -0.11, "spin–orbit": 0.0}}, {"dissociative ionisation": "e⁻ + VO2Br → VOBr⁺ + O + 2 e⁻", "eV": {"ωB97M-V": 13.75, "PBE0-D3(BJ)": 13.74, "r²SCAN-D4": 14.3, "B2GP-PLYP-D3(BJ)": 14.55, "CCSD(T)": 14.39}, "agreement": "They agree on its sign, and span 0.81 eV (6% of ωB97M-V's).", "of_which_eV": {"zero-point": -0.09, "spin–orbit": -0.01}, "dissociation_energy_of_VO2Br⁺_into_these_in_ωB97M-V_eV": 3.08}, {"dissociative ionisation": "e⁻ + VO2Br → VOBr + O⁺ + 2 e⁻", "eV": {"ωB97M-V": 18.69, "PBE0-D3(BJ)": 18.85, "r²SCAN-D4": 19.68, "B2GP-PLYP-D3(BJ)": 19.79, "CCSD(T)": 19.29}, "agreement": "They agree on its sign, and span 1.10 eV (6% of ωB97M-V's).", "of_which_eV": {"zero-point": -0.11, "spin–orbit": 0.0}, "dissociation_energy_of_VO2Br⁺_into_these_in_ωB97M-V_eV": 8.02}, {"dissociative attachment": "e⁻ + VO2Br → VOBr⁻ + O", "eV": {"ωB97M-V": 3.16, "PBE0-D3(BJ)": 3.15, "r²SCAN-D4": 3.98, "B2GP-PLYP-D3(BJ)": 4.46, "CCSD(T)": 3.99}, "agreement": "They agree on its sign, and span 1.31 eV (41% of ωB97M-V's).", "of_which_eV": {"zero-point": -0.12, "spin–orbit": 0.0}, "dissociation_energy_of_VO2Br⁻_into_these_in_ωB97M-V_eV": 6.41}, {"dissociative attachment": "e⁻ + VO2Br → VOBr + O⁻", "eV": {"ωB97M-V": 3.44, "PBE0-D3(BJ)": 3.65, "r²SCAN-D4": 4.5, "B2GP-PLYP-D3(BJ)": 4.77, "CCSD(T)": 4.39}, "agreement": "They agree on its sign, and span 1.33 eV (39% of ωB97M-V's).", "of_which_eV": {"zero-point": -0.11, "spin–orbit": 0.0}, "dissociation_energy_of_VO2Br⁻_into_these_in_ωB97M-V_eV": 6.68}, {"ion pair": "e⁻ + VO2Br → VOBr⁺ + O⁻ + e⁻", "eV": {"ωB97M-V": 12.28, "PBE0-D3(BJ)": 12.38, "r²SCAN-D4": 12.81, "B2GP-PLYP-D3(BJ)": 13.17, "CCSD(T)": 13.0}, "agreement": "They agree on its sign, and span 0.89 eV (7% of ωB97M-V's).", "of_which_eV": {"zero-point": -0.09, "spin–orbit": -0.01}}]}, {"parts": [{"species": "VO2", "name": "vanadium dioxide", "spins": {"VO2": "doublet", "VO2⁺": "singlet", "VO2⁻": "triplet"}, "in_ωB97M-V_eV": {"adiabatic ionisation energy": 8.77, "adiabatic electron affinity": 1.93}}, {"species": "Br", "name": "bromine atom", "spins": {"Br": "doublet", "Br⁺": "triplet", "Br⁻": "singlet"}, "in_ωB97M-V_eV": {"adiabatic ionisation energy": 11.71, "adiabatic electron affinity": 3.23}}], "thresholds": [{"bond dissociation energy at 0 K": "VO2Br → VO2 + Br", "eV": {"ωB97M-V": 3.39, "PBE0-D3(BJ)": 3.55, "r²SCAN-D4": 3.87, "B2GP-PLYP-D3(BJ)": 4.24, "CCSD(T)": 3.89}, "agreement": "They agree on its sign, and span 0.85 eV (25% of ωB97M-V's).", "of_which_eV": {"zero-point": -0.05, "spin–orbit": -0.15}}, {"dissociative ionisation": "e⁻ + VO2Br → VO2⁺ + Br + 2 e⁻", "eV": {"ωB97M-V": 12.15, "PBE0-D3(BJ)": 12.32, "r²SCAN-D4": 12.42, "B2GP-PLYP-D3(BJ)": 12.03, "CCSD(T)": 12.18}, "agreement": "They agree on its sign, and span 0.39 eV (3% of ωB97M-V's).", "of_which_eV": {"zero-point": -0.03, "spin–orbit": -0.15}, "dissociation_energy_of_VO2Br⁺_into_these_in_ωB97M-V_eV": 1.49}, {"dissociative ionisation": "e⁻ + VO2Br → VO2 + Br⁺ + 2 e⁻", "eV": {"ωB97M-V": 15.1, "PBE0-D3(BJ)": 15.3, "r²SCAN-D4": 15.68, "B2GP-PLYP-D3(BJ)": 15.91, "CCSD(T)": 15.57}, "agreement": "They agree on its sign, and span 0.81 eV (5% of ωB97M-V's).", "of_which_eV": {"zero-point": -0.05, "spin–orbit": -0.2}, "dissociation_energy_of_VO2Br⁺_into_these_in_ωB97M-V_eV": 4.43}, {"dissociative attachment": "e⁻ + VO2Br → VO2⁻ + Br", "eV": {"ωB97M-V": 1.45, "PBE0-D3(BJ)": 1.56, "r²SCAN-D4": 1.88, "B2GP-PLYP-D3(BJ)": 2.48, "CCSD(T)": 1.97}, "agreement": "They agree on its sign, and span 1.03 eV (71% of ωB97M-V's).", "of_which_eV": {"zero-point": -0.07, "spin–orbit": -0.15}, "dissociation_energy_of_VO2Br⁻_into_these_in_ωB97M-V_eV": 4.7}, {"dissociative attachment": "e⁻ + VO2Br → VO2 + Br⁻", "eV": {"ωB97M-V": 0.16, "PBE0-D3(BJ)": 0.29, "r²SCAN-D4": 0.54, "B2GP-PLYP-D3(BJ)": 1.01, "CCSD(T)": 0.63}, "agreement": "They agree on its sign, and span 0.85 eV (531% of ωB97M-V's).", "of_which_eV": {"zero-point": -0.05, "spin–orbit": 0.0}, "dissociation_energy_of_VO2Br⁻_into_these_in_ωB97M-V_eV": 3.4}, {"ion pair": "e⁻ + VO2Br → VO2⁺ + Br⁻ + e⁻", "eV": {"ωB97M-V": 8.92, "PBE0-D3(BJ)": 9.05, "r²SCAN-D4": 9.09, "B2GP-PLYP-D3(BJ)": 8.79, "CCSD(T)": 8.92}, "agreement": "They agree on its sign, and span 0.30 eV (3% of ωB97M-V's).", "of_which_eV": {"zero-point": -0.03, "spin–orbit": 0.01}}]}], "notes": ["In ωB97M-V the lowest dissociative ionisation here is e⁻ + VO2Br → VO2⁺ + Br + 2 e⁻, at 12.15 eV. It's the lowest in the other methods too.", "In ωB97M-V the lowest dissociative attachment here is e⁻ + VO2Br → VO2 + Br⁻, at 0.16 eV. It's the lowest in the other methods too."]}, "structures": [{"species": "VO2Br", "spin": "singlet", "starts_relaxed": {"by the learned potential": 16, "by DFT": 5}, "in_ωB97X-D3(BJ)": {"parts": [{"part": "V", "count": 1, "Hirshfeld_charge_e": 0.72}, {"part": "O", "count": 2, "distances_Å": {"V–O": 1.562}, "Hirshfeld_charge_e": -0.29}, {"part": "Br", "count": 1, "distances_Å": {"V–Br": 2.325}, "Hirshfeld_charge_e": -0.14}], "angles_degrees": {"Br–V–O": [120], "O–V–O": [110]}, "zero_point_energy_eV": 0.203, "harmonic_wavenumbers_cm⁻¹": "98 165 286 465 1122 1141", "atoms_Å": "V 0.000 0.000 0.000; O -0.501 1.070 -1.022; O 0.586 0.695 1.270; Br 0.875 -2.021 -0.744"}}, {"species": "VO2Br⁺", "spin": "doublet", "⟨S²⟩_in_ωB97M-V": 0.75, "starts_relaxed": {"by the learned potential": 20, "by DFT": 8}, "in_ωB97X-D3(BJ)": {"parts": [{"part": "V", "count": 1, "Hirshfeld_charge_e": 0.9, "Hirshfeld_spin": -0.04}, {"part": "O", "count": 2, "distances_Å": {"V–O": 1.543}, "Hirshfeld_charge_e": -0.18, "Hirshfeld_spin": 0.05}, {"part": "Br", "count": 1, "distances_Å": {"V–Br": 2.506}, "Hirshfeld_charge_e": 0.47, "Hirshfeld_spin": 0.94}], "angles_degrees": {"Br–V–O": [104], "O–V–O": [107]}, "zero_point_energy_eV": 0.198, "harmonic_wavenumbers_cm⁻¹": "64 128 250 442 1122 1182", "atoms_Å": "V 0.000 0.000 0.000; O -0.018 0.999 -1.176; O 0.947 0.578 1.073; Br 1.248 -1.975 -0.906"}}, {"species": "VO2Br⁻", "spin": "doublet", "⟨S²⟩_in_ωB97M-V": 0.76, "starts_relaxed": {"by the learned potential": 20, "by DFT": 8}, "in_ωB97X-D3(BJ)": {"parts": [{"part": "V", "count": 1, "Hirshfeld_charge_e": 0.34, "Hirshfeld_spin": 1.03}, {"part": "O", "count": 2, "distances_Å": {"V–O": 1.622}, "Hirshfeld_charge_e": -0.49, "Hirshfeld_spin": -0.02}, {"part": "Br", "count": 1, "distances_Å": {"V–Br": 2.449}, "Hirshfeld_charge_e": -0.36, "Hirshfeld_spin": 0.01}], "angles_degrees": {"Br–V–O": [121], "O–V–O": [118]}, "zero_point_energy_eV": 0.177, "harmonic_wavenumbers_cm⁻¹": "114 142 216 376 988 1021", "atoms_Å": "V 0.000 0.000 0.000; O -0.835 0.966 -1.000; O 0.370 0.572 1.472; Br 0.677 -2.250 -0.690"}}], "notes_on_the_results": {"doubts": ["ωB97M-V is 0.96 eV from CCSD(T) for e⁻ + VO2Br → VOBr + O⁻ (and over 0.35 eV for the adiabatic electron affinity, the vertical electron affinity, the anion's vertical detachment energy and 9 more thresholds), so the main value is unsure.", "CCSD(T) is unsure, since its triples move it by 1.53 eV for e⁻ + VO2Br → VOBr⁻ + O (and over 0.6 eV for the vertical electron affinity, the anion's vertical detachment energy and 8 more thresholds).", "The double hybrid lies 0.70 eV outside the other functionals' range for the anion's vertical detachment energy (and over 0.6 eV for 1 threshold). Either side may be wrong, as where one determinant describes a species badly.", "In the reference determinant of B2GP-PLYP-D3(BJ), VO2Br⁺ is a mixture of spins (⟨S²⟩ is 0.94, against 0.75 for a pure doublet), which makes B2GP-PLYP-D3(BJ) less sure."]}, "run_times": ["search over shapes, conformers and spins, with the learned potential OrbMol-v2, 3 runs (3 to 4 atoms): 11 to 24 s each on 4 vCPUs (AMD EPYC).", "ωB97X-D3(BJ) relaxations of a neutral species, with its vibrations, and its single points in four functionals and with spin–orbit coupling, and its ions at that structure, its Hartree–Fock orbitals and its dipole in small fields, in PySCF, 5 runs (1 to 4 atoms): 18 to 735 s each on 4 vCPUs (AMD EPYC).", "CCSD(T) in a quadruple-zeta basis, in PySCF, 12 runs (3 to 4 atoms): 31 to 770 s each on 8 vCPUs (AMD EPYC).", "search over the ions' shapes, conformers and spins, with the learned potential OrbMol-v2, 3 runs (3 to 4 atoms): 20 to 26 s each on 4 vCPUs (AMD EPYC).", "ωB97X-D3(BJ) relaxations of a cation, with its vibrations, and its single points in four functionals and with spin–orbit coupling, in PySCF, 5 runs (1 to 4 atoms): 7 to 1,103 s each on 4 vCPUs (AMD EPYC).", "ωB97X-D3(BJ) relaxations of an anion, with its vibrations, and its single points in four functionals and with spin–orbit coupling, in PySCF, 5 runs (1 to 4 atoms): 10 to 782 s each on 4 vCPUs (AMD EPYC).", "CCSD(T) in a quadruple-zeta basis, in PySCF, 6 runs (1 atoms): 5 to 16 s each on 4 vCPUs (AMD EPYC)."]}